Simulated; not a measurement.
{"formula": "La2Cu2O2TeSe", "space_group": "P4mm", "property": "dielectric response", "method": {"name": "r²SCAN perturbation theory, at 0 K", "program": "dft", "known_error": "In our tests against measurements, in r²SCAN, electronic permittivities over 5, in transition metals' compounds, were typically 16% too high (12 crystals), and static ones under 20 in those compounds were 13% off (10, mostly measured at room temperature)."}, "notes": ["Our six compounds of Cu had electronic permittivities 15 to 38% too high.", "The indices and the reflectance, at normal incidence, hold well below the gap and above the vibrations, and the polarisability is by Clausius and Mossotti's relation. A single permittivity is a mean over directions, and the single index and the reflectance follow from the mean electronic permittivity. The principal indices are listed lowest first, and the birefringence is their spread.", "Tensors have x along a and y in the plane of a and b, and a Born tensor is that of the atom at its site's listed position, with a row for each direction of the field. An element's sites are numbered in the structure's order.", "The listed frequencies are harmonic, at Γ and transverse, with each degenerate set given once. Stability away from Γ wasn't calculated.", "The static permittivity is for a cell that keeps its shape, so it leaves out any part from a piezoelectric strain.", "The values leave out spin–orbit coupling.", "The remaining notes are on the crystal's structure and ground state.", "r²SCAN binds monovalent Cu in oxides too weakly against divalent Cu and the metal, by about 0.1 eV for each Cu atom in our test against measurement. So it makes Cu₂O unstable against CuO and Cu, though the real one is stable.", "r²SCAN puts Cu's and Ag's filled d levels too high, so such a compound's gap is typically 0.6 to 1.1 eV too narrow, and can close.", "With spin–orbit coupling a gap in r²SCAN is usually too narrow, so it needn't be nearer the real one than the gap without."], "caution": "Some of these results are doubtful; see the notes after them.", "values": {"static_permittivity": 19.6, "electronic_permittivity": 7.58, "ionic_permittivity": 12.0, "refractive_index": 2.75, "principal_refractive_indices": [2.612, 2.822, 2.822], "birefringence": 0.209, "reflectance_below_the_gap": 0.218, "electronic_polarisability_Å3_per_formula_unit": 25.3, "static_permittivity_tensor": [[20.8, 0, 0], [0, 20.8, 0], [0, 0, 17.3]], "electronic_permittivity_tensor": [[7.96, 0, 0], [0, 7.96, 0], [0, 0, 6.83]], "born_charges_e": [{"site": "La1", "mean": 4.84, "tensor": [[4.68, 0, 0], [0, 4.68, 0], [0, 0, 5.15]]}, {"site": "La2", "mean": 4.71, "tensor": [[4.59, 0, 0], [0, 4.59, 0], [0, 0, 4.95]]}, {"site": "Cu", "mean": 0.84, "tensor": [[0.91, 0, 0], [0, 1.09, 0], [0, 0, 0.51]]}, {"site": "O", "mean": -3.38, "tensor": [[-3.14, 0, 0], [0, -3.25, 0], [0, 0, -3.76]]}, {"site": "Te", "mean": -2.09, "tensor": [[-2.26, 0, 0], [0, -2.26, 0], [0, 0, -1.76]]}, {"site": "Se", "mean": -2.35, "tensor": [[-2.62, 0, 0], [0, -2.62, 0], [0, 0, -1.83]]}], "infrared_active_frequencies_cm-1": [29, 63, 83, 115, 120, 138, 147, 156, 192, 292, 418, 426], "permittivity_that_each_adds": [0.09, 1.28, 1.44, 2.41, 0.82, 0.69, 0.22, 0.21, 0.01, 3.72, 0.01, 1.14], "other_optical_frequencies_cm-1": [101, 298], "highest_polar_longitudinal_frequency_cm-1": 526}, "structure": {"cell": {"a": 4.117, "c": 9.111}, "sites": [["La", "1a", 0, 0, 0], ["La", "1b", 0.5, 0.5, 0.2658], ["Cu", "2c", 0.5, 0, 0.6597], ["O", "2c", 0.5, 0, 0.134], ["Te", "1a", 0, 0, 0.4768], ["Se", "1b", 0.5, 0.5, 0.8172]], "relaxed_in": "r²SCAN", "starting_structure": "a calculated one from the Open Quantum Materials Database"}, "ground_state": {"method": "r²SCAN", "program": "dft", "energy_above_hull_meV_per_atom": 9, "magnetic_order": "none"}, "notes_on_the_results": {"notes": ["The k-mesh may be coarse for the vibrations. It wasn't refined further, since a small error in their forces would change the static permittivity by under 4%.", "Of the 12.0 that the ions add to the mean permittivity, 3.72 comes from the vibration at 292 cm⁻¹ (kinetic energy 91% O), 2.41 from that at 115 cm⁻¹ (36% Cu, 27% Te, 25% La and 12% Se) and 1.44 from that at 83 cm⁻¹ (50% La, 23% Cu and 18% Te). The lowest vibration that adds 0.1 or more is at 63 cm⁻¹ (44% La and 39% Cu), and adds 1.28. The polar vibrations' mean frequency, weighted by what each adds and taken over inverse squares, is 116 cm⁻¹. That leaves out those under 63 cm⁻¹, which together add only 0.09.", "The lowest optical vibration's kinetic energy is 65% Cu, 17% Se and 16% Te, and the highest one's 92% O.", "The stiffness against its softest strain is too small, or too uncertain, to tell whether the structure is mechanically stable."]}, "run_times": {"this_property": ["r²SCAN DFPT Γ-point phonons, permittivity and Born charges with their ground state (8 atoms, 100 k-points, 324-point k-mesh for the density and further k-points of its own for the field's response): 38 s on 16 vCPUs (AMD EPYC)."]}}